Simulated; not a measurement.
{"formula": "NbPd14Ag", "space_group": "P4/mmm", "property": "electric field gradients and quadrupole couplings", "method": {"name": "r²SCAN", "program": "our DFT code", "known_error": "In our tests on 74 crystals, 83 quadrupole couplings of various elements lay typically 10% from the measured ones, and within 25% four times in five, though small ones can be far off."}, "notes": ["The gradients are for atoms at rest. Vzz is the tensor's principal value of largest size. A coupling is the size of eQVzz/h, for the isotope's tabulated quadrupole moment Q (Stone, IAEA, INDC(NDS)-0833, 2021). A site's number counts its element's sites in the structure's order."], "caution": "Some of these results are doubtful; see the notes after them.", "values": {"sites": {"Nb": {"Vzz_1e21_V_per_m2": -2.46, "asymmetry": 0.0, "Vzz_axis": "along c", "isotope": "93Nb", "quadrupole_coupling_size_MHz": 19.1, "highest_NQR_line_MHz": 3.18}, "Pd1": {"Vzz_1e21_V_per_m2": -1.12, "asymmetry": 0.0, "isotope": "105Pd", "quadrupole_coupling_size_MHz": 17.9, "highest_NQR_line_MHz": 5.38}, "Pd2": {"Vzz_1e21_V_per_m2": -2.7, "asymmetry": 0.0, "isotope": "105Pd", "quadrupole_coupling_size_MHz": 43.0, "highest_NQR_line_MHz": 12.9}, "Pd3": {"Vzz_1e21_V_per_m2": -1.52, "asymmetry": 0.31, "isotope": "105Pd", "quadrupole_coupling_size_MHz": 24.2, "highest_NQR_line_MHz": 7.13}, "Pd4": {"Vzz_1e21_V_per_m2": 8.39, "asymmetry": 0.11, "isotope": "105Pd", "quadrupole_coupling_size_MHz": 134, "highest_NQR_line_MHz": 40.1}, "Pd5": {"Vzz_1e21_V_per_m2": 5.98, "asymmetry": 0.09, "isotope": "105Pd", "quadrupole_coupling_size_MHz": 95.5, "highest_NQR_line_MHz": 28.6}, "Ag": {"Vzz_1e21_V_per_m2": 1.54, "asymmetry": 0.0}}}, "structure": {"cell": {"a": 5.607, "c": 7.713}, "sites": [["Nb", "1a", 0, 0, 0], ["Pd", "1b", 0, 0, 0.5], ["Pd", "1d", 0.5, 0.5, 0.5], ["Pd", "2e", 0, 0.5, 0.5], ["Pd", "2f", 0, 0.5, 0], ["Pd", "8r", 0.2454, 0.2454, 0.2467], ["Ag", "1c", 0.5, 0.5, 0]], "relaxed_in": "r²SCAN", "starting_structure": "a calculated one from the Alexandria database"}, "ground_state": {"method": "r²SCAN", "program": "our DFT code", "energy_above_hull_meV_per_atom": 27, "magnetic_order": "none"}, "notes_on_the_results": {"notes": ["By Löwdin's projections, Nb's d orbitals hold 3.86 electrons, and dxy + dx²−y² − (dxz + dyz)/2 − dz² is −0.03, with z along the axis of Vzz. These counts move charge from anions to cations, so they compare only between sites with like neighbours, and to about 0.03 electron. A positive imbalance makes Vzz more positive, but uneven p orbitals, which aren't counted, often outweigh it.", "The gradient at Pd1, Pd2, Pd3, Pd4 and Pd5 is what is left of large parts that cancel. In our repeats of gradients over 0.3 × 10²¹ V/m² that passed our other checks, our DFT code's and VASP's sizes differed by over a quarter at 3 of 36 sites of Pd and 12 of 55 of Pt.", "At Pd1, Pd2, Pd3, Pd4, Pd5 and Ag, a coarser mesh of k-points may change the gradient by up to a quarter, or by 0.04 × 10²¹ V/m² where it is small."]}, "run_times": {"this_property": ["Our DFT code, r²SCAN single point with electric field gradients (16 atoms, 768 k-points): 11 s on 16 vCPUs (AMD EPYC).", "Our DFT code, r²SCAN single point with electric field gradients (16 atoms, 392 k-points): 60 s on 4 vCPUs (Intel Xeon).", "Our DFT code, r²SCAN single point (16 atoms, 864 k-points): 42 s on 16 vCPUs (Intel Xeon).", "Together these used 18 vCPU-minutes."]}}